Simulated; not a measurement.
{"film": "amorphous InGaZnO₄", "defect": "one H in an oxygen vacancy", "method": "Plane-wave PAW DFT in VASP 6.6.1, with the potentials In_d, Ga_d_GW, Zn, O and H, at 450 eV, in a periodic amorphous cell of about 72 metal atoms, made self-consistent at the one k-point (¼, ¼, ¼). Each run begins with a rough one in PBEsol, which in a charged cell gives a BRMIX warning, as it starts from neutral atoms. Every run is a single point at a structure that r²SCAN relaxed in our DFT code, in a cell that a learned potential had quenched. A defect's structure is a minimum from a search about one site. It needn't be the lowest there, nor its charge the stable one. The cell has one defect for about 100 O, and a uniform background cancels any charge. Its O are matched to the perfect film's by the least movement, which also names any vacant site, and a distance from the defect is from the nearest of that site and its H. r²SCAN and LAK are meta-GGAs, and HSE06 is a screened hybrid. A quadrupole coupling, as NMR sees it, is C_Q = eQV_zz/h, where V_zz is the largest principal value in size of the electric field gradient at the nucleus, with the atoms at rest and no spin. η is that tensor's asymmetry, from 0 to 1, and near 1 the sign of C_Q means little. Q is 2.85783 for ²H, −25.58 for ¹⁷O, 772 for ¹¹⁵In, 107 for ⁷¹Ga and 122 for ⁶⁷Zn, in mb (Pyykkö, Mol. Phys. 116, 1328, 2018), the last good to 8%. The cores are frozen, so their polarisation is left out. The atoms described are any H, any hydroxyl's O, the nearest metal to any H on metal and, where electrons are trapped, the nearby metal or pair of metals whose spheres gain most s electrons in r²SCAN. Beside an H, those must also match the metals that hold the electrons in our DFT code. If that leaves no O or no metal, the most changed one is added, which is that within 4 Å whose 1s level the defect moves most, up or down. In, Ga and Zn count as bonded to O within 2.65, 2.35 and 2.5 Å, and to H within 2.45, 2.2 and 2.25, and H to O within 1.3.", "film's_making": "The film is modelled by 8 cubic, periodic and stoichiometric cells of 168 atoms, with no surface and no hydrogen of their own. A learned potential cooled each from a melt, at 10 K/ps from 1,900 to 700 K, at no pressure. r²SCAN relaxed the cells to zero pressure, though a cube keeps a shear stress of about 1 GPa, and aged them: it put a vacancy (neutral, and +2) or a proton at each O, or a hydride beside each metal atom, relaxed, undid that and relaxed again, and kept any form that was over 0.04 eV lower with no O–O or metal–metal bond. A wider search can still find lower ones. A sputtered or ALD film isn't made so, and its structure may differ.", "known_errors": "Against PySCF's r²SCAN with all electrons in 11 small molecules, the gradients at In, Ga and Zn were on average 10 to 12% too small with the usual potentials, and 2 to 4% with semicore ones, which free the next s and p shells. With either they were about 4% too small at O, and 3% too large at H. In four cells of amorphous InGaZnO₄, semicore potentials raised In's by 10%, Ga's by 9% and Zn's by 4%. No value here is corrected for that. In five defects' cells with the usual potentials, a cutoff of 600 eV or four k-points moved an element's in r²SCAN by under 1% on average. No larger cell was tried, and no second code has repeated a film.", "lab_check": "Against seven measured couplings of Zn, Ga and O in crystalline oxides and hydroxides, r²SCAN's median miss was 20%, which misses our bar of 15%, LAK's 20% and HSE06's 18%. r²SCAN's were 20 to 26% too small at three Ga, 43% at the one Zn, and up to 17% too large at three O. With semicore potentials, which we tried afterwards, its median miss was 18%. We found none at In or H, or in a film.", "series": "Quadrupole couplings: single H atoms in oxygen vacancies in amorphous InGaZnO₄", "cell": {"name": "cell 7, site 153", "atoms_with_no_defect": "In24 Ga24 Zn24 O96", "side_Å": 12.85, "film's_density_g/cm³": 5.84}, "charge": "+1", "hydrogen_is": "H on metal", "metals_about_the_vacant_site_in_the_perfect_film": "InGaZn", "atoms_within_4_Å_of_the_defect_or_described_below,_by_their_numbers_in_this_cell,_xyz_in_Å": "the vacant site: 0.30 -0.03 0.05; H 167: 0.00 0.00 0.00; Ga 34: -0.46 1.53 0.18; Zn 62: -0.26 -1.22 -1.56; In 3: 0.19 -1.88 1.48; O 148: 1.54 -1.73 -1.30; O 112: -0.83 -2.52 -0.18; O 100: 1.33 1.08 2.28; O 91: 0.96 2.60 -0.36; Zn 71: 2.33 1.76 0.81; O 81: -1.79 1.94 -1.02; O 74: -1.78 -1.19 1.97; O 160: -1.45 1.96 1.66; Zn 70: 2.73 -0.32 -1.66; O 138: -1.38 -0.47 -2.87; O 97: 2.12 -1.88 2.16; Ga 30: -2.60 -2.13 0.33; O 130: 3.58 0.76 -0.26; O 128: 1.51 0.79 -3.03; O 86: -3.41 -0.70 -0.58; Ga 35: -3.01 0.72 -2.09; Zn 65: 1.63 2.62 -2.25; Zn 50: 2.58 -0.15 3.20; In 22: -2.61 0.65 2.86", "nuclei": [{"nucleus": "²H of atom 167", "is": "an H on metal", "neighbours_(and_how_many_O_each_metal_has)": "Ga at 1.60 Å (3 O), Zn at 2.00 Å (3 O), In at 2.40 Å (4 O); nearest O at 2.65 and 2.66 Å", "C_Q_MHz": {"r²SCAN": 0.07, "LAK": 0.074, "HSE06": 0.071}, "η": {"r²SCAN": 0.24, "LAK": 0.24, "HSE06": 0.26}}, {"nucleus": "¹⁷O of atom 148", "is": "the most changed O within 4 Å", "neighbours_(and_how_many_O_each_metal_has)": "Zn at 1.88 Å (4 O), Zn at 1.88 Å (3 O), In at 2.05 Å (5 O)", "from_the_defect_Å": 2.49, "in_the_perfect_film": "Zn at 1.88 Å (4 O), Zn at 1.90 Å (4 O), In at 2.00 Å (5 O)", "moved_from_there_Å": 0.57, "in_the_perfect_film_in_r²SCAN": {"C_Q_MHz": 4.96, "η": 0.11}, "C_Q_MHz": {"r²SCAN": 3.84, "LAK": 3.55, "HSE06": 4.04}, "η": {"r²SCAN": 0.35, "LAK": 0.32, "HSE06": 0.4}}, {"nucleus": "⁷¹Ga of atom 34", "is": "the nearest metal to an H on metal", "neighbours": "O at 1.83, 1.84 and 1.86 Å; H at 1.60 Å; nearest metal Zn at 2.87 Å", "from_the_defect_Å": 1.6, "in_the_perfect_film": "O at 1.81, 1.82, 1.84 and 1.86 Å; nearest metal Zn at 2.74 Å", "moved_from_there_Å": 0.12, "in_the_perfect_film_in_r²SCAN": {"C_Q_MHz": -12.6, "η": 0.84}, "C_Q_MHz": {"r²SCAN": -10.5, "LAK": -10.4, "HSE06": -10.8}, "η": {"r²SCAN": 0.82, "LAK": 0.82, "HSE06": 0.8}}], "other_atoms_within_4_Å": {"columns": "the atom (and its neighbours), its distance from the defect in Å, C_Q in MHz in the perfect film in r²SCAN, the same here in r²SCAN, LAK and HSE06, and η here in r²SCAN", "rows": ["Zn 62 (3 O and 1 H, was 4 O) 2.00 17.3 41.6 42.1 42.2 0.69", "In 3 (4 O and 1 H, was 5 O) 2.34 289 -362 -358 -385 0.95", "O 112 (InGaZn, was InGaZn2) 2.66 -2.13 2.61 2.49 2.72 0.92", "O 100 (GaZn2) 2.69 2.62 2.47 2.34 2.53 0.72", "O 91 (GaZn3) 2.74 -2.74 -2.70 -2.62 -2.80 0.77", "Zn 71 (4 O) 2.81 18.9 -17.1 -17.3 -17.9 0.78", "O 81 (In2Ga2) 2.83 3.33 1.86 1.77 1.92 0.17", "O 74 (In2Ga2) 2.91 1.35 0.91 0.80 1.03 0.42", "O 160 (In2GaZn) 2.95 -2.62 3.40 3.22 3.51 0.88", "Zn 70 (4 O) 2.98 30.7 33.1 33.5 33.6 0.68", "O 138 (InGaZn2) 3.22 1.66 1.79 1.74 1.77 0.34", "O 97 (InGaZn2) 3.34 3.22 3.41 -3.24 3.63 0.97", "Ga 30 (5 O) 3.38 19.4 18.8 19.2 19.5 0.28", "O 130 (InGaZn2) 3.39 -1.31 -1.32 -1.25 -1.35 0.36", "O 128 (InGaZn2) 3.41 3.11 2.72 2.58 2.83 0.24", "O 86 (InGa2Zn) 3.53 -3.03 -3.39 -3.25 -3.51 0.56", "Ga 35 (6 O) 3.73 13.1 9.3 9.4 9.6 0.07", "Zn 65 (4 O) 3.75 17.6 12.7 13.0 12.9 0.79", "Zn 50 (4 O) 3.89 -24.2 -25.8 -25.9 -27.0 0.99", "In 22 (6 O) 3.92 -187 -198 -194 -211 0.59"]}, "run_times": ["r²SCAN ground state, with core levels and field gradients, in VASP, 2 runs (168 atoms): 541 to 753 s each on 16 vCPUs (AMD EPYC, Intel Xeon).", "LAK ground state, with core levels and field gradients, in VASP (168 atoms): 584 s on 16 vCPUs (Intel Xeon).", "HSE06 ground state, with core levels and field gradients, in VASP (168 atoms): 2,741 s on 16 vCPUs (AMD EPYC)."]}